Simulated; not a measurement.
{"formula": "ZnMoO4", "space_group": "P2/c", "property": "phonon spectrum", "method": {"name": "harmonic phonons by finite displacements in r²SCAN", "program": "The DFT code for the forces and phonopy 4.13 for the interpolation, with our own scripts for the force constants and sums", "known_error": "In our tests of r²SCAN on insulators without moments, the highest optical frequency at Γ, without any longitudinal shift, was typically 1.3% from the measured one (91 crystals) and the entropy at 298 K 1.2% (62), with nine in ten within about 6 and 4%, but one soft polar mode was 30% too low."}, "notes": ["The force constants are from frozen waves at 10 distinct wavevectors, on a superlattice that is at least 13 Å across.", "The LO–TO splitting is from Born charges and ε∞ found by perturbation theory with r²SCAN.", "The optical frequencies at Γ are without the shift of the longitudinal modes.", "The sums over the modes are given whether or not the crystal survives to each temperature, and leave out anharmonicity and thermal expansion.", "An instability between the calculated wavevectors could be missed, as could a weak one to a uniform strain.", "The Debye temperature is that of a Debye spectrum with the same mean frequency, and can lie far from the usual one, which rests on the sound waves.", "Wavevectors q are in the reciprocal axes of the conventional cell.", "The remaining notes are on the crystal's structure and ground state.", "The gap in r²SCAN is typically 20 to 30% too narrow, by our tests."], "caution": "Some of these results are doubtful; see the notes after them.", "values": {"has_imaginary_modes": false, "highest_frequency_cm-1": 907, "optical_frequencies_at_gamma_cm-1": [91, 128, 130, 149, 158, 178, 186, 197, 217, 245, 266, 266, 294, 307, 312, 314, 339, 352, 367, 398, 415, 441, 494, 501, 522, 557, 644, 652, 702, 757, 778, 828, 879], "highest_longitudinal_frequency_at_gamma_cm-1": 899, "frequencies_at_zone_boundary_cm-1": {"q = (0, 1/2, 0)": [19, 57, 96, 124, 124, 155, 157, 157, 161, 192, 196, 202, 254, 267, 281, 286, 301, 305, 346, 349, 369, 373, 403, 417, 423, 479, 512, 529, 571, 659, 706, 743, 746, 768, 862, 889], "q = (1/2, 1/2, 0)": [74, 108, 118, 126, 136, 141, 160, 184, 189, 206, 209, 209, 240, 249, 249, 268, 282, 305, 333, 338, 370, 380, 398, 417, 438, 466, 484, 540, 625, 668, 670, 678, 761, 826, 869, 870], "q = (1/2, 0, 0)": [74, 75, 87, 137, 140, 148, 167, 172, 191, 206, 210, 213, 231, 243, 272, 275, 276, 307, 316, 336, 350, 399, 402, 414, 425, 452, 497, 533, 626, 660, 668, 687, 725, 843, 845, 906], "q = (1/2, 0, 1/2)": [95, 95, 112, 112, 135, 135, 158, 158, 197, 197, 228, 228, 234, 234, 289, 289, 309, 309, 339, 339, 348, 348, 413, 413, 432, 432, 532, 532, 629, 629, 698, 698, 794, 794, 863, 863], "q = (0, 1/2, 1/2)": [100, 100, 118, 118, 146, 146, 157, 157, 192, 192, 220, 220, 248, 248, 289, 289, 294, 294, 346, 346, 372, 372, 403, 403, 446, 446, 516, 516, 657, 657, 682, 682, 777, 777, 871, 871], "q = (0, 0, 1/2)": [101, 101, 110, 110, 148, 148, 157, 157, 198, 198, 202, 202, 246, 246, 277, 277, 311, 311, 334, 334, 359, 359, 398, 398, 454, 454, 523, 523, 657, 657, 693, 693, 813, 813, 852, 852], "q = (1/2, 1/2, 1/2)": [104, 104, 122, 122, 126, 126, 144, 144, 212, 212, 225, 225, 246, 246, 299, 299, 312, 312, 323, 323, 355, 355, 389, 389, 471, 471, 514, 514, 615, 615, 721, 721, 784, 784, 857, 857]}, "dispersion_cm-1": {"(ζ, 0, 0)": {"ζ = 0": [0, 0, 0, 91, 128, 149, 158, 167, 178, 194, 197, 217, 249, 266, 291, 307, 310, 312, 314, 339, 352, 367, 398, 415, 452, 494, 501, 522, 573, 644, 652, 702, 778, 828, 879, 886], "ζ = 1/4*": [36, 57, 92, 106, 132, 139, 172, 174, 177, 200, 202, 208, 230, 270, 287, 287, 297, 303, 311, 345, 352, 385, 396, 417, 440, 474, 497, 528, 593, 650, 673, 691, 751, 837, 857, 902], "ζ = 1/2": [74, 75, 87, 137, 140, 148, 167, 172, 191, 206, 210, 213, 231, 243, 272, 275, 276, 307, 316, 336, 350, 399, 402, 414, 425, 452, 497, 533, 626, 660, 668, 687, 725, 843, 845, 906]}, "(0, ζ, 0)": {"ζ = 0": [0, 0, 0, 91, 128, 130, 149, 178, 186, 188, 197, 217, 245, 266, 266, 294, 312, 313, 314, 339, 367, 377, 398, 422, 441, 494, 522, 527, 557, 652, 702, 743, 757, 778, 872, 879], "ζ = 1/4": [15, 38, 80, 90, 133, 136, 147, 176, 180, 184, 202, 208, 253, 265, 274, 294, 295, 310, 323, 355, 365, 377, 401, 422, 429, 487, 517, 528, 564, 655, 704, 743, 751, 773, 865, 885], "ζ = 1/2": [19, 57, 96, 124, 124, 155, 157, 157, 161, 192, 196, 202, 254, 267, 281, 286, 301, 305, 346, 349, 369, 373, 403, 417, 423, 479, 512, 529, 571, 659, 706, 743, 746, 768, 862, 889]}, "(0, 0, ζ)": {"ζ = 0": [0, 0, 0, 91, 128, 131, 149, 158, 178, 197, 202, 217, 263, 266, 293, 307, 312, 314, 328, 339, 352, 367, 398, 415, 442, 494, 501, 522, 644, 652, 702, 709, 778, 828, 830, 879], "ζ = 1/4*": [53, 57, 111, 112, 128, 136, 138, 166, 179, 198, 202, 215, 254, 266, 277, 293, 296, 326, 331, 346, 350, 360, 391, 413, 444, 476, 511, 523, 638, 672, 695, 701, 793, 824, 836, 870], "ζ = 1/2": [101, 101, 110, 110, 148, 148, 157, 157, 198, 198, 202, 202, 246, 246, 277, 277, 311, 311, 334, 334, 359, 359, 398, 398, 454, 454, 523, 523, 657, 657, 693, 693, 813, 813, 852, 852]}}, "density_of_states": {"bin_width_cm-1": 50, "percent_of_modes": [1, 5, 11, 11, 9, 9, 10, 8, 5, 4, 5, 1, 3, 5, 3, 3, 3, 5, 0]}, "mean_frequency_cm-1": 377, "mean_frequency_by_element_cm-1": {"Zn": 162, "Mo": 276, "O": 456}, "debye_temperature_of_the_mean_frequency_K": 724, "widest_gap_cm-1": 17, "branch_groups": [{"branches": 28, "range_cm-1": [0, 540], "kinetic_energy_percent": {"O": 60, "Zn": 21, "Mo": 18}}, {"branches": 8, "range_cm-1": [557, 907], "kinetic_energy_percent": {"O": 89, "Mo": 11}}], "zero_point_energy_meV_per_atom": 70.2, "vibrational_free_energy_meV_per_atom": {"50 K": 70, "100 K": 69, "200 K": 60, "298 K": 44, "600 K": -41, "1000 K": -208}, "vibrational_entropy_J_per_K_mol_atoms": {"50 K": 1.1, "100 K": 4.6, "200 K": 12.4, "298 K": 19.1, "600 K": 33.8, "1000 K": 45.8}, "isochoric_heat_capacity_J_per_K_mol_atoms": {"50 K": 2.7, "100 K": 7.7, "200 K": 14.8, "298 K": 18.6, "600 K": 22.9, "1000 K": 24.1}, "isochoric_specific_heat_at_298_K_J_per_g_K": 0.496, "mean_on_site_force_constant_N_per_m": {"Zn": 123, "Mo": 692, "O": 241}, "rms_displacement_along_one_axis_at_298_K_Å": null, "rms_displacement_along_one_axis_at_0_K_Å": null, "rms_displacement_by_axis_at_298_K_Å": null}, "measured": ["Measured: highest zone-centre phonon 878 cm⁻¹ (powder, FT-Raman).", "Measured on ZnMoO4 (P-1): standard entropy 22.287 J/(K·mol of atoms).", "Measured on ZnMoO4 (P-1): standard entropy 133.72 J/(mol K)."], "structure": {"cell": {"a": 4.677, "b": 5.742, "c": 4.869, "beta": 90.12}, "sites": [["Zn", "2e", 0, 0.1873, 0.25], ["Mo", "2f", 0.5, 0.6898, 0.25], ["O", "4g", 0.2444, 0.1233, 0.5942], ["O", "4g", 0.2825, 0.3945, 0.0598]], "relaxed_in": "r²SCAN", "starting_structure": "a calculated one from the Materials Project"}, "ground_state": {"method": "r²SCAN", "program": "dft", "energy_above_hull_meV_per_atom": 0, "magnetic_order": "none"}, "notes_on_the_results": {"notes": ["No mode is imaginary at the wavevectors that were calculated. Between them the interpolation dips to 17i cm⁻¹ in a few modes, which is probably its own error. Calculated directly at q = (0, 1/4, 0), where it gave 17i, the lowest mode is 15 cm⁻¹.", "The zone's boundary is listed only where a wave doubles the cell. The softest mode there has 54% of its kinetic energy on Mo, 32% on Zn and 14% on O.", "The displacements are unsettled and may be far off, and the sums at 50 to 200 K are less sure than the rest, since they rest on the longest waves, which the interpolation makes too soft.", "The dispersion's lines are in the reciprocal axes of the conventional cell, and run from Γ up to the wave that doubles the primitive cell. A point with * is interpolated, which is least sure for the lowest branches, and can make a real mode imaginary. At ζ = 0 the longitudinal modes have their shift for that direction. Here the interpolation may well make the lowest modes too soft."]}, "run_times": {"this_property": ["r²SCAN single point, 22 runs (12 atoms): from 12 s (120 k-points) to 21 s (128 k-points) on 4 vCPUs (AMD EPYC), summing to 7.0 min.", "r²SCAN single point, 111 runs: from 9 s (24 atoms, 4×4×4 k-mesh) to 46 s (48 atoms, 32 k-points) on 16 vCPUs (AMD EPYC), summing to 36 min.", "r²SCAN DFPT permittivity and Born charges with their ground state (12 atoms, 108 k-points, further k-points of its own for the field's response): 13 s on 16 vCPUs (AMD EPYC).", "phonopy, phonon spectrum and thermal properties from given force constants (12 atoms): 9 s on 4 vCPUs (Intel Xeon).", "phonopy, phonon density of states from given force constants (12 atoms): 4 s on 4 vCPUs (Intel Xeon).", "phonopy, phonon dispersion from given force constants (12 atoms): 1 s on 4 vCPUs (Intel Xeon).", "Together these used 10 vCPU-hours."]}}